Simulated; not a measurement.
{"formula": "CaLa5S6", "space_group": "C2/m", "property": "plasma frequency and Fermi velocity", "method": {"name": "r²SCAN+rVV10", "program": "The DFT code and BoltzTraP2 26.3.1", "known_error": "In our tests on 28 metals, its plasma frequencies missed the measured ones by 13% in the median and were mostly too high, most of all in the magnets Fe and FeSn, at 1.7 and 2.6 times the measured."}, "notes": ["BoltzTraP2 interpolated the bands from 4319 irreducible k-points. The sums over the Fermi surface are at 300 K, without spin–orbit coupling. The plasma frequency is Drude's, unscreened. All electrons are taken to have one mean free path λ, which isn't calculated. Correlations that make electrons heavier are left out."], "values": {"plasma_frequency_eV": 3.98, "rms_fermi_velocity_1e5_m_per_s": 5.82, "resistivity_times_mean_free_path_1e-16_ohm_m2": 18.9, "lowest_plasma_frequency_eV": 3.79, "highest_plasma_frequency_eV": 4.22, "resistivity_times_mean_free_path_along_best_axis_1e-16_ohm_m2": 17.1, "resistivity_times_mean_free_path_along_worst_axis_1e-16_ohm_m2": 20.3}, "structure": {"cell": {"a": 7.136, "b": 12.398, "c": 7.151, "beta": 109.54}, "sites": [["Ca", "2a", 0, 0, 0], ["La", "2d", 0, 0.5, 0.5], ["La", "4g", 0, 0.3333, 0], ["La", "4h", 0, 0.1684, 0.5], ["S", "4i", 0.243, 0, 0.7549], ["S", "8j", 0.2438, 0.1624, 0.2443]], "relaxed_in": "r²SCAN+rVV10", "starting_structure": "a calculated one from the Alexandria database"}, "ground_state": {"method": "r²SCAN+rVV10", "program": "dft", "energy_above_hull_meV_per_atom": 26, "magnetic_order": "none"}, "notes_on_the_results": {"notes": ["The plasma frequency is 4.22 eV at 14° from the normal to the bc plane, 3.92 along b and 3.79 at 14° from c, with a root mean square of 3.98. On their own k-mesh, these sums have 0.44 states per eV and atom at the Fermi level.", "The resistivity times λ is 17.1 × 10⁻¹⁶ Ω m² at 20° from the normal to the bc plane, 19.5 along b and 20.3 at 20° from c, with a harmonic mean of 18.9."]}, "run_times": {"this_property": ["r²SCAN+rVV10 single point with band energies, 11 runs (12 atoms, 180 k-points): from 16 s (bands at 88 k-points) to 61 s (bands at 1,440 k-points) on 16 vCPUs (AMD EPYC), summing to 6.5 min.", "BoltzTraP2, band interpolation and Boltzmann transport, 4 runs (12 atoms, 6 bands): from 5 s (88 irreducible k-points) to 14 s (1,550 irreducible k-points) on 4 vCPUs (AMD EPYC), summing to 32 s.", "BoltzTraP2, band interpolation and Boltzmann transport (12 atoms, 6 bands, 4,319 irreducible k-points): 49 s on 32 vCPUs (AMD EPYC).", "Together these used 2.2 vCPU-hours."]}}